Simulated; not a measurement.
{"formula": "Ca2RuP4", "space_group": "P2_1/c", "property": "Bader charges", "method": {"name": "r²SCAN, with Bader's analysis of the density", "program": "our DFT code", "known_error": "In our tests on over 100 crystals, our DFT code's and VASP's mean charges of an element differed by 0.01 e in the median, and by about 0.3 e at most, in perchlorates, where our DFT code's match a calculation with all the electrons."}, "notes": ["Sites are numbered by element in the order of the structure's list, and are given only where an element's atoms differ by 0.05 e or more.", "A Bader charge is not an oxidation state: in a salt it's usually smaller, and in an alloy it also counts how the atoms share the space.", "Our own script averages the atoms' charges, and gives any maximum of the density on a bond between two like atoms of a non-metal or metalloid to those atoms."], "caution": "The crystal's structure or ground state is in some doubt; see the notes after the results.", "structure": {"cell": {"a": 7.577, "b": 5.975, "c": 5.977, "beta": 91.72}, "sites": [["Ca", "4e", 0.3266, 0.0057, 0.7306], ["Ru", "2a", 0, 0, 0], ["P", "4e", 0.0394, 0.634, 0.8693], ["P", "4e", 0.2868, 0.5049, 0.7314]], "relaxed_in": "r²SCAN", "starting_structure": "a calculated one from the Alexandria database"}, "values": {"mean_charges_e": {"Ca": 1.44, "Ru": 0.02, "P": -0.72}, "charges_of_unlike_sites_e": {"P1": -0.28, "P2": -1.17}, "mean_basin_volumes_Å3": {"Ca": 13.7, "Ru": 16.3, "P": 22.9}}, "ground_state": {"method": "r²SCAN", "program": "our DFT code", "energy_above_hull_meV_per_atom": 67, "magnetic_order": "none"}, "notes_on_the_results": {"notes": ["The remaining notes are on the crystal's structure and ground state.", "In r²SCAN, a gap as narrow as this crystal's is often half the real one, or less."]}, "run_times": {"this_property": ["Our DFT code, r²SCAN single point with Bader charges (14 atoms, 150 k-points): 28 s on 4 vCPUs (AMD EPYC)."]}}